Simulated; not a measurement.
{"formula": "Sr2ScWO6", "space_group": "P-1", "property": "band gap", "method": {"name": "HSE06, without phonons or spin–orbit coupling", "program": "dft", "known_error": "In our one test on a magnet of a 4d or 5d metal HSE06's gap was about 2 eV wider than the measured one, and in 44 magnetic insulators of 3d metals it missed by 0.7 eV on average."}, "notes": ["Those differ slightly, which adds to the error of any difference between the runs, and can by itself fail a check.", "Whether the gap is direct is judged in the zone of the magnetic cell, which is twice as large as the crystal's primitive cell and folds its bands.", "Spin–orbit coupling, which is left out, may change this gap.", "An atomic sphere holds only a third to three quarters of a 4d or 5d ion's spin.", "The remaining notes are on the crystal's structure and ground state.", "The crystal's structure is within 0.1 Å of space group C2/m.", "The gap in r²SCAN+U may be too narrow, but a U on Mo or W can also open a gap in a crystal that is really a metal.", "The magnetic orders were compared without spin–orbit coupling, which is strong on W, and can change which is lowest.", "r²SCAN+U can choose the wrong magnetic order, or give one to a crystal that really has none.", "A U can give moments to a compound with one d electron that really has none, as it does the metal SrVO₃, and VO₂, whose ions really pair.", "With a U, an order of the d orbitals can distort a crystal far more than it really does."], "caution": "Some of these results are doubtful; see the notes after them.", "structure": {"cell": {"a": 5.654, "b": 5.661, "c": 5.662, "alpha": 119.35, "beta": 118.98, "gamma": 91.38}, "sites": [["Sr", "2i", 0.2424, 0.7507, 0.4921], ["Sc", "1a", 0, 0, 0], ["W", "1e", 0.5, 0.5, 0], ["O", "2i", 0.2173, 0.7085, 0.9989], ["O", "2i", 0.2219, 0.2203, 0.5089], ["O", "2i", 0.3266, 0.2589, 0.0603]], "relaxed_in": "r²SCAN+U (U = 3 eV on W)", "starting_structure": "a calculated one from the Alexandria database"}, "values": {"band_gap_eV": 0.97, "gap_type": "indirect", "least_direct_gap_eV": 1.05, "band_gap_with_spin_orbit_eV": null, "sizes_of_the_largest_moments_within_atomic_spheres_μB": {"W": 0.39}}, "ground_state": {"method": "r²SCAN+U", "program": "dft", "energy_above_hull_meV_per_atom": 0, "band_gap_eV": 1.03, "band_gap_with_spin_orbit_eV": 1.0, "magnetic_order": "antiferromagnetic"}, "notes_on_the_results": {"notes": ["HSE06 can hold up moments and open a false gap in a compound of a 4d or 5d metal that is really a metal, as many ruthenates and molybdates are.", "HSE06 with spin–orbit coupling isn't set up here for magnets. The change that the coupling makes in r²SCAN+U would leave a gap of 0.93 eV, but what it does to this partly filled shell there needn't hold in HSE06.", "The remaining notes are on the crystal's structure and ground state.", "The crystal's relaxation began in space group C2/m with 10 atoms in the primitive cell, and didn't keep that symmetry.", "The lowest calculated mixture of competing phases rests on the fitted energy of W, with which that metal's compounds are usually off by 0.1 eV for each of its atoms, and seldom by over 0.3. Alloys and other metal-rich compounds of W are left out in r²SCAN+U, and one of them might lower the mixture.", "The pattern of the opposed spins is in doubt, since the order that was lowest in rougher runs seems to lack a change of structure by which the ground state gained."]}, "run_times": {"this_property": ["HSE06 single point with band energies (20 atoms, 36 k-points, bands at 8 k-points, spin-polarised): 1.8 min on 16 vCPUs (AMD EPYC).", "PBEsol+U single point, 2 runs (20 atoms, 12 k-points, spin-polarised): 14 to 15 s each on 4 vCPUs (AMD EPYC).", "PBEsol+U search for the lowest filling of the orbitals (20 atoms, 12 k-points, spin-polarised, light settings): 48 s on 4 vCPUs (AMD EPYC).", "HSE06 single point with band energies (20 atoms, 36 k-points, bands at 8 k-points, spin-polarised): 5.2 min on 16 vCPUs (AMD EPYC).", "Together these used 2.0 vCPU-hours."]}}